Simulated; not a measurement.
{"title": "Co-reactant's ligand exchange, on α-cristobalite SiO₂(101) with 4.9 single silanols per nm²: first SiH₂(NHtBu)₂ binds at O–H and loses NHtBu as tBuNH₂; and in this step H₂O₂ replaces the grafted group's NHtBu with OOH, releasing tBuNH₂", "sort": "co-reactant's ligand exchange", "process": "Steps of this sort occur in a co-reactant's half-cycle of atomic layer deposition. These molecules and this surface are one of many combinations that were calculated for comparison, and need not be a working process.", "equation": "O–SiH₂(NHtBu)* + H₂O₂ → O–SiH₂(OOH)* + tBuNH₂", "notation": "A star marks what is bound to the surface. The atoms before a grafted atom count the surface's hydrogens that its ligands have taken, and it may be bonded to more. NHtBu is tert-butylamido.", "surface": "α-cristobalite SiO₂(101) with 4.9 single silanols per nm², carrying the product of O–H* + SiH₂(NHtBu)₂ → O–SiH₂(NHtBu)* + tBuNH₂. Its Si atom is bonded to one O of the face's own", "molecules": ["SiH₂(NHtBu)₂, bis(tert-butylamino)silane (BTBAS)", "H₂O₂, hydrogen peroxide", "tBuNH₂, tert-butylamine"], "series": [{"series": "on α-cristobalite SiO₂(101) with 4.9 single silanols per nm²: first SiH₂L₂ binds at O–H and loses L as HL; and in this step H₂O₂ replaces the grafted group's L with OOH, releasing HL", "what_changes": "the ligand L", "here": "NHtBu"}, {"series": "on α-cristobalite SiO₂(101) with 4.9 single silanols per nm²: first SiH₂(NHtBu)₂ binds at O–H and loses NHtBu as tBuNH₂; and in this step HY replaces the grafted group's NHtBu with Y, releasing tBuNH₂", "what_changes": "the molecule HY", "here": "H₂O₂"}], "method": {"slab": "The slab was cut from the bulk crystal, with two sheets of tetrahedra. Its lowest layers are held at the bulk's places, and their cut bonds are capped with H. Its top was annealed with the learned potential PET-MAD-S 1.6, and r²SCAN+rVV10 then chose among several forms. The cell has r²SCAN+rVV10's own lattice constants. For this record DFT relaxed all but the 40 held atoms of the slab's 129 (Si₃₃C₄H₂₇NO₆₄), in a periodic cell of 12.86 by 12.86 Å at 99° (1.63 nm²) that is 25 Å high. Any DFT that went into making the slab beforehand, as for its lattice constants, was done in our DFT code, another plane-wave PAW code.", "dft": "Plane-wave PAW DFT in VASP 6.6.1, with a cutoff of 500 eV, the Γ point alone, Gaussian smearing of 0.01 eV and a dipole correction. Each gas is one molecule in a box, at the same cutoff. The PAW datasets are VASP's C_GW_new, H_GW, N_GW_new, O_GW_new and Si, whose projectors are applied in real space on slabs. Structures were converged on r²SCAN+rVV10's own forces, to 0.03 eV/Å unless a doubt says otherwise, by our optimiser, in which a learned potential only chooses the next point. Each energy is then a single point from a fresh start, with its total moment held at a whole number. Where a closed shell on a slab had orbitals that polarise easily, or a narrow gap, a start with opposed moments was tried too, and a triplet if that won, if the gap was narrow or, in r²SCAN+rVV10, if one atom had filled and empty levels close together. A molecule with a small gap was tried at other total moments. Other methods began from r²SCAN+rVV10's moments, and on a slab kept an open shell's total. The lowest state is given, and that search can miss a lower one. The values in HSE06-D3(BJ), rev-vdW-DF2 and RPBE are such single points on r²SCAN+rVV10's structures, and not those methods' own minima or saddles. RPBE has no dispersion term, so can put a state that dispersion binds, as it does a large adsorbed molecule, far too high. Short launches in RPBE start each run, seed its spins, and print the charges of r²SCAN+rVV10's orbitals, which they then hold still. Their energies and forces, of which VASP can warn, aren't used.", "search": "Paths were searched with the potential PET-MAD (PET-MAD-S 1.6, learned from r²SCAN without spin), with D3(BJ) added. From 3 choices of reacting atoms it relaxed 213 poses with the bonds half made, tried to climb from 32 of them to saddles, and drove the bonds from 20 other starts, and found 42 paths, repeats included. The choices were of these sorts: at the grafted Si, with the molecule's hydrogen going straight to the NHtBu; at the grafted Si, with the molecule's proton passed on by an OH bonded to one Si. A second learned potential made 164 further searches for saddles and relaxed 200 poses of the adsorbed gas. 8 of the lowest paths were then tried in DFT. The record gives one that runs downhill from the gas if there is one, and otherwise the lowest, preferring those without side reactions. Each saddle has a negative curvature in DFT, and was followed down on both sides. A lower path, or another reaction altogether, may exist. Any barrier between the gas and the path's start wasn't searched for in DFT.", "clusters": "A value “on a cluster” is the slab's in HSE06-D3(BJ), plus the named method's less HSE06-D3(BJ)'s on C4H19NO4Si2, which is cut from each structure around the reacting atoms, with H on its 4 cut bonds. A gas is its own cluster. Those runs are PySCF's, all-electron and scalar-relativistic (X2C), with density fitting and no counterpoise correction. The functionals are in x2c-TZVPPall with added diffuse functions, and the VV10 and rVV10 terms are evaluated on densities that were converged without them. CCSD(T) is on restricted Hartree–Fock orbitals in x2c-TZVPPall, with a frozen core, and without the empty natural orbitals that MP2 and HSE06 hardly fill. MP2 adds those orbitals and the step to x2c-QZVPPall with diffuse functions, without extrapolating. Whatever the cluster leaves out, such as most of a molecule's binding by dispersion, stays the hybrid's. As a test of the cut, the change from r²SCAN+rVV10 to HSE06-D3(BJ) in the reaction energy differs by 0.08 eV between cluster and slab, or 73% of that value. In six other cases, ωB97M-V's values on a cluster lay a mean 0.07 eV (6%) from its values on the whole slab in our DFT code, mostly binding more, and 0.19 eV (25%) for one adsorption.", "zero_point_terms": "They are harmonic, from the vibrations of 14 atoms at and around the reacting bonds, with all the others held. Each is for r²SCAN+rVV10's own states, and needn't suit a method whose value is between others. None is given for a value whose free molecule isn't wholly among those atoms. DFT's are from central differences of 0.03 Å, which soften the turning of an X–H, so that a free H₂'s or HF's reads up to about 200i cm⁻¹. "}, "known_errors": ["This sort of step missed our check against measurements. Against 4 measured apparent activation energies, of silanes with silica's OH and of water with Al–CH₃, with zero-point terms added, r²SCAN+rVV10 was off by 0.27 eV on average (31% of their mean size), and too low in 2. On the same structures the error was 0.26 eV (30%) in HSE06-D3(BJ), 0.28 eV (33%) in rev-vdW-DF2, 0.48 eV (56%) in RPBE. Of 5 differences over 0.3 eV between those cases, r²SCAN+rVV10 had the right sign in 3, and was off by 0.45 eV (55%) on average. One reference was measured in supercritical CO₂, and one is our slope through two measured rates. No barrier of a metal precursor, or on a nitride, was checked. As a rough test of energies, one molecule's ligand exchanges in r²SCAN+rVV10 released this share of a whole cycle's measured heat, which includes the film's condensation: 72% for Al₂O₃. These checks, and any counts of repeated searches, are from calculations in our DFT code, another code. On our DFT code's structures for 81 cases, VASP's barriers and energies differed from that code's by a mean 0.016 eV in r²SCAN+rVV10 (1.4% of their mean size), by 0.009 eV or less in HSE06-D3(BJ) and RPBE (under 1%), and by 0.031 eV in rev-vdW-DF2 (3%). In the 38 quickest of 64 cases that were repeated whole, r²SCAN+rVV10's values differed by a median 0.013 eV (1%). But three of those searches ended with another path or site, and had values up to fourfold, or 1.5 eV, apart.", "In 97 random steps of this kind, searched with one potential, a second search with twice the tries found a path more than 0.1 eV lower, or one with no barrier, in 16, where barriers averaged 0.9 eV. Three slower ones hadn't ended, and neither search can find a mechanism that wasn't among its routes.", "In our DFT code, a finer k-mesh moved barriers and reaction energies by under 0.01 eV on average (under 1%), and by 0.17 eV at most.", "Energies are electronic ones, extrapolated to no smearing, with no zero-point, thermal or entropy terms and no spin–orbit coupling. They hold for this slab and coverage, and the slab's size wasn't varied for this case."], "doubts": ["Some of these results are doubtful; see the notes after them."], "reacting_bonds": {"site_and_mechanism": "at the grafted Si, with the molecule's proton passed on by an OH bonded to one Si", "bonds_to_form": ["Si112–O130", "H132–O98", "H101–N119"], "bonds_to_break": ["O130–H132", "O98–H101"], "bonds_free_to_break_or_stay": ["Si112–N119"]}, "outcome": "One saddle was found on the path. The path's largest rise is from the adsorbed complex to the products apart.", "values": [{"quantity": "barrier, for a part of the step", "definition": "The energy of the saddle less that of the adsorbed complex. The path itself starts 0.22 eV above the latter, and no barrier between those two was calculated.", "eV": {"r²SCAN+rVV10": 0.34, "CCSD(T) on a cluster": 0.49, "HSE06-D3(BJ)": 0.47, "rev-vdW-DF2": 0.33, "RPBE": 0.67, "ωB97M-V on a cluster": 0.43}, "agreement": "The slab's 3 methods with dispersion span 0.14 eV, or 41% of r²SCAN+rVV10's value.", "zero_point_term_to_add_eV": {"r²SCAN+rVV10": 0.02}}, {"quantity": "saddle's energy from the gas, for a part of the step", "definition": "The energy of the saddle less that of the reactants apart. It's negative where the saddle lies below the gas's level.", "eV": {"r²SCAN+rVV10": -0.48, "CCSD(T) on a cluster": -0.23, "HSE06-D3(BJ)": -0.29, "rev-vdW-DF2": -0.43, "RPBE": 0.39, "ωB97M-V on a cluster": -0.3}, "agreement": "The slab's 3 methods with dispersion agree on the sign, and span 0.19 eV, or 40% of r²SCAN+rVV10's value. RPBE, without dispersion, has the opposite sign to r²SCAN+rVV10.", "zero_point_term_to_add_eV": {"r²SCAN+rVV10": 0.08}}, {"quantity": "reverse barrier, for a part of the step", "definition": "The energy of the saddle less that of the path's end.", "eV": {"r²SCAN+rVV10": 0.28, "CCSD(T) on a cluster": 0.36, "HSE06-D3(BJ)": 0.3, "rev-vdW-DF2": 0.22, "RPBE": 0.35, "ωB97M-V on a cluster": 0.33}, "agreement": "The slab's 3 methods with dispersion span 0.08 eV, or 29% of r²SCAN+rVV10's value.", "zero_point_term_to_add_eV": {"r²SCAN+rVV10": -0.07}}, {"quantity": "largest rise", "definition": "Each method's own largest rise from one state to a later one, between the reactants and the products, among the states that it calculated. In r²SCAN+rVV10 it's from the adsorbed complex to the products apart.", "eV": {"r²SCAN+rVV10": 0.72, "CCSD(T) on a cluster": 0.67, "HSE06-D3(BJ)": 0.81, "rev-vdW-DF2": 0.7, "RPBE": 0.67, "ωB97M-V on a cluster": 0.7}, "agreement": "The slab's 3 methods with dispersion span 0.11 eV, or 15% of r²SCAN+rVV10's value."}, {"quantity": "adsorption energy", "definition": "The energy of the adsorbed complex less that of the reactants apart. It's negative where the gas binds, before it reacts. Only places near the reacting sites were searched.", "eV": {"r²SCAN+rVV10": -0.82, "CCSD(T) on a cluster": -0.72, "HSE06-D3(BJ)": -0.76, "rev-vdW-DF2": -0.76, "RPBE": -0.29, "ωB97M-V on a cluster": -0.72}, "agreement": "The slab's 3 methods with dispersion agree on the sign, and span 0.06 eV, or 7% of r²SCAN+rVV10's value. RPBE, without dispersion, has the same sign as r²SCAN+rVV10.", "zero_point_term_to_add_eV": {"r²SCAN+rVV10": 0.06}}, {"quantity": "reaction energy", "definition": "The energy of the products apart less that of the reactants apart. It's negative where the step releases energy. The surface after was relaxed from this path's end, and may not be in its lowest form.", "eV": {"r²SCAN+rVV10": -0.1, "CCSD(T) on a cluster": -0.05, "HSE06-D3(BJ)": 0.05, "rev-vdW-DF2": -0.06, "RPBE": -0.3, "ωB97M-V on a cluster": -0.02}, "agreement": "The slab's 3 methods with dispersion disagree on the sign, and span 0.15 eV. RPBE, without dispersion, has the same sign as r²SCAN+rVV10."}, {"quantity": "reaction energy to the lowest product found", "definition": "The same equation's energy, to the lowest product of a separate search over sites and conformers, which a learned potential proposed and DFT relaxed. No path to that product was calculated. This case's series take this value. Its route or site, before it relaxed: at the grafted Si, with the molecule's hydrogen going straight to the NHtBu. In it Si112 is bonded to H114, H113, O104 and O130; O130 is bonded to O131 and Si112.", "eV": {"r²SCAN+rVV10": -0.28, "HSE06-D3(BJ)": -0.15, "rev-vdW-DF2": -0.24, "RPBE": -0.58}, "agreement": "The slab's 3 methods with dispersion agree on the sign, and span 0.13 eV, or 46% of r²SCAN+rVV10's value. RPBE, without dispersion, has the same sign as r²SCAN+rVV10."}, {"quantity": "reaction energy before anything leaves", "definition": "The energy of the path's end less that of the reactants apart.", "eV": {"r²SCAN+rVV10": -0.76, "CCSD(T) on a cluster": -0.59, "HSE06-D3(BJ)": -0.58, "rev-vdW-DF2": -0.65, "RPBE": 0.04, "ωB97M-V on a cluster": -0.62}, "agreement": "The slab's 3 methods with dispersion agree on the sign, and span 0.18 eV, or 24% of r²SCAN+rVV10's value. RPBE, without dispersion, has the opposite sign to r²SCAN+rVV10.", "zero_point_term_to_add_eV": {"r²SCAN+rVV10": 0.15}}, {"quantity": "desorption energy of what leaves", "definition": "The energy of the products apart less that of the path's end. It includes the surface's relaxation afterwards, and no barrier to it was searched for.", "eV": {"r²SCAN+rVV10": 0.66, "CCSD(T) on a cluster": 0.54, "HSE06-D3(BJ)": 0.64, "rev-vdW-DF2": 0.59, "RPBE": -0.34, "ωB97M-V on a cluster": 0.6}, "agreement": "The slab's 3 methods with dispersion agree on the sign, and span 0.07 eV, or 11% of r²SCAN+rVV10's value. RPBE, without dispersion, has the opposite sign to r²SCAN+rVV10."}], "notes": ["Where two minima follow each other on the path, the saddle between them wasn't located. They can differ in conformation or in bonding.", "No rate is given, since the barrier or the vibrations that were calculated don't support one.", "HSE06-D3(BJ)'s exact exchange is on VASP's coarser grid (PRECFOCK = Fast). "], "states": {"about": "All of these are r²SCAN+rVV10's, unless a key names another method. An atom's number is its place in the cell, and a bonded neighbour is any atom within about 1.3 times the sum of the covalent radii, which at a saddle can be a mere contact. Energies count from the surface before the step, with any arriving gas far away. An imaginary wavenumber is from DFT's curvature along a direction that the optimiser's model gave, so its size is roughly a lower limit. Stiff vibrations are the harmonic ones above 1300 cm⁻¹, of the atoms around the reacting bonds alone. A slab's gap and edges are those of the whole thin slab at its k-points, surface states and underside included, so they aren't the material's own. Where a molecule has no bound empty level, its LUMO is a state of its box. The dipole is the whole cell's, and is positive where its positive end is on top. Bader's charges are from VASP's smooth valence density, in basins that critic2 found, and in tests lay up to 0.23 e from those of our DFT code (about 6% of Si's, and 10% of H's). ", "in_order": [{"state": "the surface before the step", "is": "a minimum", "lengths_Å": {"H101–N119": 1.69, "O98–H101": 1.02, "Si112–N119": 1.74}, "stiff_vibrations_per_cm": [1391, 2215, 2222, 2756, 3390], "bonded_neighbours_Å": {"O98": "H101 1.02, Si74 1.62", "H101": "O98 1.02", "Si112": "H113 1.48, H114 1.48, O104 1.63, N119 1.74", "N119": "H129 1.02, C116 1.49, Si112 1.74"}, "bader_charges_e": {"O98": -1.5, "H101": 0.64, "Si112": 2.9, "N119": -1.57}, "gap_eV": {"r²SCAN+rVV10": 5.27, "HSE06-D3(BJ)": 6.12}, "band_edges_from_the_vacuum_eV": {"r²SCAN+rVV10": {"highest_filled": -6.45, "lowest_empty": -1.18}, "HSE06-D3(BJ)": {"highest_filled": -7.12, "lowest_empty": -1.0}}, "dipole_e_Å": 0.27}, {"state": "the arriving gas", "is": "a molecule of H₂O₂", "lengths_Å": {"O130–H132": 0.97}, "stiff_vibrations_per_cm": [1327, 1430, 3727, 3729], "bonded_neighbours_Å": {"O130": "H132 0.97, O131 1.45", "H132": "O130 0.97"}, "bader_charges_e": {"O130": -0.61, "H132": 0.61}, "homo_lumo_gap_eV": {"r²SCAN+rVV10": 5.93, "HSE06-D3(BJ)": 7.35}}, {"state": "the adsorbed complex", "is": "a minimum off the path, the lowest that was found with the gas whole, which may lie at another site", "energy_eV": -0.82, "lengths_Å": {"O130–H132": 1.0, "H132–O98": 1.64, "O130–H109": 1.72}, "bonded_neighbours_Å": {"O98": "H101 1.04, Si74 1.62", "H109": "O105 0.98", "O130": "H132 1.00, O131 1.45", "H132": "O130 1.00"}, "bader_charges_e": {"O98": -1.5, "H109": 0.68, "O130": -0.73, "H132": 0.71, "sum over the atoms from the gas": -0.01}, "gap_eV": {"r²SCAN+rVV10": 5.36, "HSE06-D3(BJ)": 6.32}, "dipole_e_Å": 0.21}, {"state": "the path's start", "is": "a minimum", "energy_eV": -0.61, "lengths_Å": {"Si112–O130": 3.15, "H132–O98": 1.83, "H101–N119": 1.65, "O130–H132": 0.98, "O98–H101": 1.03, "Si112–N119": 1.75}}, {"state": "intermediate 1", "is": "a minimum", "energy_eV": -0.54, "lengths_Å": {"Si112–O130": 2.92, "H132–O98": 1.56, "H101–N119": 1.11, "O130–H132": 1.02, "O98–H101": 1.5, "Si112–N119": 1.81}}, {"state": "the saddle", "is": "a saddle", "energy_eV": -0.48, "lengths_Å": {"Si112–O130": 2.3, "H132–O98": 1.34, "H101–N119": 1.06, "O130–H132": 1.09, "O98–H101": 1.7, "Si112–N119": 1.84}, "angles_deg": {"H132–O130–Si112": 110, "N119–Si112–O130": 78, "O130–H132–O98": 161, "H101–O98–H132": 74, "O98–H101–N119": 168, "Si112–N119–H101": 110}, "bonded_neighbours_Å": {"O98": "Si74 1.58", "H101": "N119 1.06", "Si112": "H113 1.47, H114 1.49, O104 1.62, N119 1.84", "N119": "H129 1.03, H101 1.06, C116 1.52, Si112 1.84", "O130": "H132 1.09, O131 1.44", "H132": "O130 1.09"}, "bader_charges_e": {"O98": -1.53, "H101": 0.54, "Si112": 2.9, "N119": -1.5, "O130": -0.7, "H132": 0.68}, "gap_eV": {"r²SCAN+rVV10": 5.49, "HSE06-D3(BJ)": 6.53}, "dipole_e_Å": 0.33}, {"state": "the path's end", "is": "a minimum", "energy_eV": -0.76, "lengths_Å": {"Si112–O130": 1.85, "H132–O98": 1.0, "H101–N119": 1.03, "O130–H132": 1.57, "O98–H101": 2.02, "Si112–N119": 1.93}, "bonded_neighbours_Å": {"O98": "H132 1.00, Si74 1.61", "H101": "N119 1.03", "Si112": "H113 1.49, H114 1.51, O104 1.66, O130 1.85, N119 1.93", "N119": "H101 1.03, H129 1.03, C116 1.52, Si112 1.93", "O130": "O131 1.45, Si112 1.85", "H132": "O98 1.00"}, "bader_charges_e": {"O98": -1.53, "H101": 0.48, "Si112": 2.95, "N119": -1.39, "O130": -0.78, "H132": 0.7}, "gap_eV": {"r²SCAN+rVV10": 4.95, "HSE06-D3(BJ)": 5.84}, "dipole_e_Å": 0.09}, {"state": "the surface after the step", "is": "a minimum", "lengths_Å": {"Si112–O130": 1.69, "H132–O98": 0.97, "O130–H132": 1.84}, "stiff_vibrations_per_cm": [1400, 2281, 2296, 3454, 3628], "bonded_neighbours_Å": {"O98": "H132 0.97, Si74 1.61", "Si112": "H113 1.47, H114 1.47, O104 1.62, O130 1.69", "O130": "O131 1.47, Si112 1.69", "H132": "O98 0.97"}, "bader_charges_e": {"O98": -1.54, "Si112": 2.91, "O130": -0.83, "H132": 0.73}, "gap_eV": {"r²SCAN+rVV10": 5.62, "HSE06-D3(BJ)": 7.27}, "band_edges_from_the_vacuum_eV": {"r²SCAN+rVV10": {"highest_filled": -8.11, "lowest_empty": -2.49}, "HSE06-D3(BJ)": {"highest_filled": -9.03, "lowest_empty": -1.76}}, "dipole_e_Å": -0.05}, {"state": "the leaving gas", "is": "a molecule of C₄H₁₁N", "lengths_Å": {"H101–N119": 1.02}, "stiff_vibrations_per_cm": [1638, 3433, 3514], "bonded_neighbours_Å": {"H101": "N119 1.02", "N119": "H129 1.02, H101 1.02, C116 1.47"}, "bader_charges_e": {"H101": 0.4, "N119": -1.18}, "homo_lumo_gap_eV": {"r²SCAN+rVV10": 5.46, "HSE06-D3(BJ)": 5.94}}]}, "structures": {"about": "Positions in Å of the reacting groups and the atoms that hold them, with the vacuum along +z. The slab is periodic in its plane, so two bonded atoms may be printed a cell apart. The minima and saddles are r²SCAN+rVV10's."}, "notes_on_the_results": {"doubts": ["O98–H101 parted between the path's start and intermediate 1, where no saddle was located, so the saddles given are those of other parts of the step.", "At the path's end what is to leave is still bonded to an overfull atom (Si112–N119). No sound way on from there was found, so a higher saddle may follow."]}, "run_times": ["search for the lowest product with the learned potential PET-MAD and D3(BJ), 2 runs (133 to 145 atoms): 743 to 955 s each on 16 vCPUs (AMD EPYC).", "first guesses at the step's saddles with the learned potential PET-MAD and D3(BJ), 2 runs (133 to 145 atoms): 638 to 644 s each on 16 vCPUs (AMD EPYC).", "relaxations with a learned potential, and not DFT, 3 runs (117 to 133 atoms): 46 to 52 s each on one shared H100.", "checks of the proposed structures with the learned potential PET-MAD and D3(BJ), 3 runs (133 to 145 atoms): 84 to 246 s each on 8 vCPUs (AMD EPYC, Intel Xeon).", "search for the step's paths with the learned potential PET-MAD and D3(BJ) (133 atoms): 6,674 s on 16 vCPUs (AMD EPYC).", "searches for saddles and their ends with a learned potential, and not DFT, 3 runs (133 atoms): 45 to 134 s each on one shared H100.", "single points of a molecule or a capped cluster in HSE06-D3(BJ), ωB97M-V, r²SCAN+rVV10, in a triple-zeta basis, in PySCF, 4 runs (4 to 26 atoms): 15 to 192 s each on 8 vCPUs (AMD EPYC, Intel Xeon).", "CCSD(T) of a molecule or a capped cluster in a triple-zeta basis, with MP2 in a quadruple-zeta one, in PySCF (26 atoms): 1,093 s on 16 vCPUs (AMD EPYC).", "CCSD(T) of a molecule or a capped cluster in a triple-zeta basis, with MP2 in a quadruple-zeta one, in PySCF, 3 runs (4 to 16 atoms): 10 to 172 s each on 8 vCPUs (AMD EPYC, Intel Xeon).", "single points of a molecule or a capped cluster in HSE06-D3(BJ), ωB97M-V, r²SCAN+rVV10, in a triple-zeta basis, in PySCF, 3 runs (30 atoms): 182 to 231 s each on 16 vCPUs (AMD EPYC, Intel Xeon).", "CCSD(T) of a molecule or a capped cluster in a triple-zeta basis, with MP2 in a quadruple-zeta one, in PySCF, in which at least one calculation stopped for want of memory, 3 runs (30 atoms): 65 to 100 s each on 16 vCPUs (AMD EPYC).", "CCSD(T) of a molecule or a capped cluster in a triple-zeta basis, with MP2 in a quadruple-zeta one, in PySCF, 3 runs (30 atoms): 1,279 to 2,703 s each on 32 vCPUs (AMD EPYC)."]}